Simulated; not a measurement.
{"formula": "SrPdCuGa", "space_group": "R3m", "property": "Bader charges", "method": {"name": "r²SCAN, with Bader's analysis of the density", "program": "our DFT code", "known_error": "In our tests on over 100 crystals, our DFT code's and VASP's mean charges of an element differed by 0.01 e in the median, and by about 0.3 e at most, in perchlorates, where our DFT code's match a calculation with all the electrons."}, "notes": ["A Bader charge is not an oxidation state: in a salt it's usually smaller, and in an alloy it also counts how the atoms share the space.", "Our own script averages the atoms' charges, and gives any maximum of the density on a bond between two like atoms of a non-metal or metalloid to those atoms.", "Electrons between the atoms, as in an electride, count as an atom's unless the density has a maximum there."], "values": {"mean_charges_e": {"Sr": 1.38, "Pd": -1.03, "Cu": -0.36, "Ga": 0.01}, "mean_basin_volumes_Å3": {"Sr": 21.1, "Pd": 25.4, "Cu": 19.4, "Ga": 20.6}}, "structure": {"cell": {"a": 4.341, "c": 15.908}, "sites": [["Sr", "3a", 0, 0, 0], ["Pd", "3a", 0, 0, 0.1928], ["Cu", "3a", 0, 0, 0.8107], ["Ga", "3a", 0, 0, 0.5044]], "relaxed_in": "r²SCAN", "starting_structure": "a calculated one from the Alexandria database"}, "ground_state": {"method": "r²SCAN", "program": "our DFT code", "energy_above_hull_meV_per_atom": 30, "magnetic_order": "none"}, "run_times": {"this_property": ["Our DFT code, r²SCAN single point with Bader charges (4 atoms, 2,560 k-points): 35 s on 4 vCPUs (AMD EPYC)."]}}